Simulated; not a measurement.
{"formula": "Ca2RuN3", "space_group": "Cmce", "property": "Mössbauer parameters", "of": {"nucleus": "99Ru"}, "method": {"name": "r²SCAN", "program": "dft", "known_error": "In our tests its isomer shifts missed 11 measured ones by 0.06 mm/s on average, of a range of 1.9."}, "notes": ["The parameters are for atoms at rest. Velocities are for the γ ray of 89.4 keV. The coupling is eQVzz, for the excited level's tabulated quadrupole moment Q of +231 mb (Stone, IAEA, INDC(NDS)-0833, 2021).", "The hyperfine field rests on the calculated magnetic order, leaves out its orbital and dipolar parts, which can be as large, and isn't given as a value. In our tests on two oxides, with parallel spins, it was 0.9 and 2.9 times the measured one.", "The isomer shift is against Ru metal, from the density at the nucleus by a straight line that is fitted to the measured shifts of 11 sites. Four of those are complex ions, which we calculated in salts of our own choice. We haven't compared this nucleus's calculated couplings with measured ones.", "The gradients are those of the magnetic state, whose order, uneven filling of the orbitals or slight distortion can give a site a gradient or an asymmetry that the structure's symmetry forbids.", "The gradient at Ru depends on how its open d shell is filled, which spin–orbit coupling, left out here, can change. In our tests on four salts of Fe with nearly degenerate d orbitals, the splittings were mostly 1.6 to 3 times too large."], "caution": "The crystal's structure or ground state is in some doubt; see the notes after the results.", "values": {"sites": {"Ru": {"isomer_shift_mm_per_s": 0.25, "quadrupole_coupling_mm_per_s": 0.42, "Vzz_1e21_V_per_m2": 5.44, "asymmetry": 0.31, "Vzz_axis": "towards a neighbouring N", "contact_hyperfine_field_T": null}}}, "structure": {"cell": {"a": 5.521, "b": 10.727, "c": 11.76}, "sites": [["Ca", "8f", 0, 0.0456, 0.1441], ["Ca", "8f", 0, 0.1365, 0.5762], ["Ru", "8f", 0, 0.2467, 0.3432], ["N", "8e", 0.25, 0.3006, 0.25], ["N", "8f", 0, 0.0723, 0.362], ["N", "8f", 0, 0.1544, 0.9726]], "relaxed_in": "r²SCAN", "starting_structure": "a calculated one from the Materials Project"}, "ground_state": {"method": "r²SCAN", "program": "dft", "energy_above_hull_meV_per_atom": 109, "magnetic_order": "antiferromagnetic", "kind_of_order_is_decided_in_this_method": false}, "notes_on_the_results": {"notes": ["At Ru the calculation gives a contact hyperfine field of size 5.0 T.", "By Löwdin's projections, Ru's d orbitals hold 6.56 electrons, and dxy + dx²−y² − (dxz + dyz)/2 − dz² is +0.19, with z along the axis of Vzz. These counts move charge from anions to cations, so they compare only between sites with like neighbours, and to about 0.03 electron. A positive imbalance makes Vzz more positive, but uneven p orbitals, which aren't counted, often outweigh it.", "The remaining notes are on the crystal's structure and ground state.", "The magnetic order is undecided, since the lowest states are too close to rank with confidence. DFT often gives a metal weak moments that the real one lacks, so this one's may not be real."]}, "run_times": {"this_property": ["r²SCAN single point with electric field gradients, 2 runs (48 atoms, spin-polarised): 3.4 min (160 k-points) and 3.8 min (84 k-points) on 16 vCPUs (Intel Xeon).", "r²SCAN single point (48 atoms, 144 k-points, spin-polarised): 4.7 min on 16 vCPUs (Intel Xeon).", "Together these used 3.2 vCPU-hours."]}}